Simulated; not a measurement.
{"formula": "RbCr3O8", "space_group": "C2/m", "property": "phonon spectrum", "method": {"name": "harmonic phonons by finite displacements in r²SCAN+U", "program": "The DFT code for the forces and phonopy 4.13 for the interpolation, with our own scripts for the force constants and sums", "known_error": "In our tests of r²SCAN on magnetic insulators, mostly with a U, the highest optical frequency at Γ, without any longitudinal shift, was typically 1% from the measured one and at worst 35% (17 crystals), and the entropy, which lacks the spins' part, up to 22% too low (4)."}, "notes": ["The force constants are from frozen waves at 12 distinct wavevectors, on a superlattice that is at least 10 Å across.", "Its magnetic state has less symmetry than its space group, as has any distortion that comes with it, which can split modes, and where it makes two kinds of one named point, the softer is listed.", "The LO–TO splitting is from Born charges and ε∞ found by perturbation theory with PBEsol+U, on the crystal as relaxed in PBEsol+U, with a U of 2.8 eV on Cr, so the longitudinal modes and the highest frequency are less sure than the rest.", "The sums over the modes are given whether or not the crystal survives to each temperature, and leave out anharmonicity, thermal expansion and the spins' part.", "An instability between the calculated wavevectors could be missed, as could a weak one to a uniform strain.", "The Debye temperature is that of a Debye spectrum with the same mean frequency, and can lie far from the usual one, which rests on the sound waves.", "The dispersion's lines are in the reciprocal axes of the conventional cell, and run from Γ up to the wave that doubles the primitive cell. A point with * is interpolated, which is least sure for the lowest branches, and can make a real mode imaginary. At ζ = 0 the longitudinal modes have their shift for that direction. The moments make some equivalent directions unlike. Each line is only one of those, and its indices don't say which.", "Wavevectors q are in the reciprocal axes of the conventional cell.", "The remaining notes are on the crystal's structure and ground state.", "In our tests on oxides, the gap in r²SCAN with a U missed measured ones by 0.5 eV on average, and was about as often too wide as too narrow.", "r²SCAN+U can choose the wrong magnetic order, or give one to a crystal that really has none."], "structure": {"cell": {"a": 8.614, "b": 5.451, "c": 8.017, "beta": 95.83}, "sites": [["Rb", "2a", 0, 0, 0], ["Cr", "2c", 0, 0, 0.5], ["Cr", "4i", 0.3754, 0, 0.6953], ["O", "4i", 0.2248, 0, 0.5534], ["O", "4i", 0.323, 0, 0.8809], ["O", "8j", 0.0176, 0.2496, 0.3273]], "relaxed_in": "r²SCAN+U (U = 1 eV on Cr)", "starting_structure": "a calculated one from the Materials Project"}, "values": {"has_imaginary_modes": false, "highest_frequency_cm-1": 1033, "optical_frequencies_at_gamma_cm-1": [56, 72, 90, 109, 120, 134, 157, 159, 160, 216, 224, 279, 283, 293, 352, 377, 377, 387, 395, 401, 409, 435, 454, 459, 480, 829, 849, 850, 879, 925, 945, 982, 1031], "frequencies_at_zone_boundary_cm-1": {"q = (0, 0, 1/2)": [32, 41, 47, 52, 58, 91, 98, 129, 136, 157, 158, 165, 212, 227, 276, 284, 293, 354, 376, 383, 388, 394, 400, 412, 434, 454, 459, 487, 829, 850, 850, 878, 937, 945, 1032, 1032], "q = (1, 0, 1/2)": [36, 62, 74, 87, 93, 93, 98, 135, 162, 164, 185, 206, 207, 248, 256, 261, 310, 326, 343, 352, 377, 383, 408, 430, 437, 458, 475, 479, 837, 862, 876, 907, 925, 979, 993, 1014], "q = (1/2, 1/2, 0)": [48, 54, 67, 91, 96, 98, 128, 138, 168, 185, 188, 210, 218, 242, 252, 270, 294, 326, 328, 368, 368, 395, 396, 440, 448, 456, 469, 470, 843, 858, 864, 918, 926, 990, 995, 1001], "q = (1, 0, 0)": [52, 59, 73, 74, 93, 95, 98, 138, 160, 166, 184, 206, 207, 248, 256, 265, 311, 324, 343, 356, 374, 383, 411, 425, 435, 459, 476, 478, 836, 863, 878, 907, 921, 983, 1001, 1005], "q = (1/2, 1/2, 1/2)": [52, 59, 69, 90, 91, 105, 132, 136, 165, 182, 186, 211, 217, 244, 253, 270, 295, 325, 328, 368, 370, 393, 397, 435, 449, 459, 466, 471, 842, 863, 863, 919, 921, 984, 999, 1004]}, "dispersion_cm-1": {"(ζ, 0, 0)": {"ζ = 0": [0, 0, 0, 60, 72, 90, 109, 120, 134, 157, 160, 160, 216, 224, 279, 293, 300, 354, 377, 379, 387, 395, 401, 419, 435, 453, 459, 488, 829, 850, 879, 893, 945, 966, 993, 1031], "ζ = 1/2": [37, 45, 56, 73, 79, 93, 104, 130, 153, 159, 163, 192, 205, 239, 240, 299, 319, 330, 359, 368, 385, 393, 394, 422, 435, 456, 474, 483, 833, 856, 877, 902, 931, 977, 998, 1019], "ζ = 1": [52, 59, 73, 74, 93, 95, 98, 138, 160, 166, 184, 206, 207, 248, 256, 265, 311, 324, 343, 356, 374, 383, 411, 425, 435, 459, 476, 478, 836, 863, 878, 907, 921, 983, 1001, 1005]}, "(0, ζ, 0)": {"ζ = 0": [0, 0, 0, 56, 76, 90, 109, 120, 134, 157, 159, 160, 216, 225, 279, 283, 323, 352, 377, 377, 392, 395, 401, 409, 435, 459, 469, 480, 849, 850, 879, 925, 945, 950, 982, 1031], "ζ = 1/2": [46, 58, 67, 87, 102, 105, 140, 144, 159, 163, 187, 212, 220, 235, 253, 282, 302, 325, 334, 360, 374, 390, 403, 419, 456, 460, 463, 475, 845, 857, 868, 920, 926, 988, 990, 1006], "ζ = 1": [52, 59, 73, 74, 93, 95, 98, 138, 160, 166, 184, 206, 207, 248, 256, 265, 311, 324, 343, 356, 374, 383, 411, 425, 435, 459, 476, 478, 836, 863, 878, 907, 921, 983, 1001, 1005]}, "(0, 0, ζ)": {"ζ = 0": [0, 0, 0, 56, 72, 90, 120, 125, 134, 157, 159, 160, 216, 224, 279, 285, 293, 352, 377, 380, 387, 395, 401, 412, 435, 453, 459, 486, 829, 849, 850, 879, 937, 945, 1028, 1031], "ζ = 1/4*": [20, 25, 37, 53, 63, 91, 110, 129, 135, 157, 158, 163, 214, 226, 278, 284, 293, 353, 376, 382, 387, 394, 400, 412, 434, 454, 459, 487, 829, 849, 850, 879, 937, 945, 1030, 1032], "ζ = 1/2": [32, 41, 47, 52, 58, 91, 98, 129, 136, 157, 158, 165, 212, 227, 276, 284, 293, 354, 376, 383, 388, 394, 400, 412, 434, 454, 459, 487, 829, 850, 850, 878, 937, 945, 1032, 1032]}}, "density_of_states": {"bin_width_cm-1": 100, "percent_of_modes": [15, 17, 13, 17, 16, 0, 0, 0, 9, 10, 4]}, "mean_frequency_cm-1": 404, "mean_frequency_by_element_cm-1": {"Rb": 72, "Cr": 400, "O": 447}, "debye_temperature_of_the_mean_frequency_K": 775, "widest_gap_cm-1": 334, "branch_groups": [{"branches": 28, "range_cm-1": [0, 495], "kinetic_energy_percent": {"O": 64, "Cr": 25, "Rb": 11}}, {"branches": 8, "range_cm-1": [829, 1033], "kinetic_energy_percent": {"O": 76, "Cr": 24}}], "zero_point_energy_meV_per_atom": 75.2, "vibrational_free_energy_meV_per_atom": {"50 K": 75, "100 K": 72, "200 K": 61, "298 K": 43, "600 K": -48, "1000 K": -221}, "vibrational_entropy_J_per_K_mol_atoms": {"50 K": 2.4, "100 K": 6.6, "200 K": 14.7, "298 K": 21.2, "600 K": 35.5, "1000 K": 47.4}, "isochoric_heat_capacity_J_per_K_mol_atoms": {"50 K": 4.1, "100 K": 8.6, "200 K": 14.6, "298 K": 18.0, "600 K": 22.4, "1000 K": 23.9}, "isochoric_specific_heat_at_298_K_J_per_g_K": 0.585, "mean_on_site_force_constant_N_per_m": {"Rb": 31, "Cr": 763, "O": 274}, "rms_displacement_along_one_axis_at_298_K_Å": {"Rb": 0.152, "Cr": 0.091, "O": 0.126}, "rms_displacement_along_one_axis_at_0_K_Å": {"Rb": 0.055, "Cr": 0.04, "O": 0.065}, "rms_displacement_by_axis_at_298_K_Å": {"Rb": {"a": 0.178, "b": 0.151, "c": 0.118}, "Cr": {"a": 0.093, "b": 0.079, "c": 0.1}, "O": {"a": 0.129, "b": 0.121, "c": 0.129}}}, "ground_state": {"method": "r²SCAN+U", "program": "dft", "energy_above_hull_meV_per_atom": 0, "magnetic_order": "antiferromagnetic"}, "notes_on_the_results": {"notes": ["The optical frequencies at Γ are without the shift of the longitudinal modes, which takes none above the highest.", "The zone's boundary is listed only where a wave doubles the cell. The softest mode there has 57% of its kinetic energy on Cr and 43% on O, and moves the atoms mostly along a.", "The forces are those of its calculated antiferromagnetic order at 0 K."]}, "run_times": {"this_property": ["r²SCAN+U single point, 251 runs (spin-polarised): from 12 s (24 atoms, 64 k-points) to 6.6 min (96 atoms, 16 k-points) on 16 vCPUs, summing to 7.0 h.", "PBEsol+U single point, 2 runs (24 atoms, spin-polarised): 8 s (32 k-points) and 14 s (112 k-points) on 16 vCPUs (AMD EPYC).", "PBEsol+U relaxation (24 atoms, 32 k-points, spin-polarised, 7 steps): 23 s on 16 vCPUs (AMD EPYC).", "PBEsol+U single point with band energies, 2 runs (24 atoms, 112 k-points, spin-polarised): 36 s (bands at 75 k-points) and 37 s (bands at 107 k-points) on 16 vCPUs (AMD EPYC).", "PBEsol+U DFPT permittivity and Born charges with their ground state (24 atoms, 48 k-points, further k-points of its own for the field's response, spin-polarised): 47 s on 16 vCPUs (AMD EPYC).", "phonopy, phonon spectrum and thermal properties from given force constants (12 atoms): 4 s on 4 vCPUs (AMD EPYC).", "phonopy, phonon density of states from given force constants (12 atoms): 2 s on 4 vCPUs (AMD EPYC).", "phonopy, phonon dispersion from given force constants (12 atoms): 1 s on 4 vCPUs (AMD EPYC).", "Together these used 113 vCPU-hours."]}}